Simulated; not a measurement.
{"formula": "Cu2ZnGeSe2S2", "space_group": "Pmn2_1", "property": "lattice thermal conductivity", "of": {"temperature_K": 300}, "method": {"name": "the phonons' Boltzmann equation with three-phonon, four-phonon and isotope scattering, and wave-like tunnelling between branches, on forces from r²SCAN", "program": "The DFT code, phono3py 4.13 and FourPhonon 1.3, with our own scripts for the force constants", "known_error": "In our test of r²SCAN near 300 K on 44 crystals that are bonded in three dimensions, it lay typically 13% above single crystals' measured values and 50% above polycrystals', and one in ten was off by a factor of 2."}, "notes": ["Se and S are ordered here on sites with like surroundings, over which a real sample may mix them at random. The conductivity is the ordered model's. Scattering by disorder is left out, so the disordered alloy's may be several times lower, above all where it mixes unlike masses.", "The conductivity is a mean over directions, for the perfect lattice as it is at 0 K, whether or not that survives to this temperature.", "The force constants were fitted to the forces in 86 randomly displaced supercells, with Born charges found by perturbation theory with r²SCAN.", "The strongest bonds set the cubic forces' share, which says little of a loosely held atom.", "The carriers' medians are weighted by the heat that each mode carries, and that of the free path needn't be the product of the other two. These medians follow whichever modes still carry the heat, so more scattering can raise them.", "Branches are counted from the lowest at each wavevector.", "The phonons' mesh has 441 wavevectors, and a listed mode's share of the heat is that of all its equivalent wavevectors together. The modes nearest Γ also stand for the longer waves that the mesh misses, so their shares, and those of the lowest frequencies, depend on the mesh.", "Tunnelling between branches is in the conductivity, and is left out of the shares of the heat and of the medians.", "Wavevectors q are in the reciprocal axes of the conventional cell.", "The remaining notes are on the crystal's structure and ground state.", "r²SCAN puts Cu's and Ag's filled d levels too high, so such a compound's gap is typically 0.6 to 1.1 eV too narrow, and can close."], "caution": "The crystal's structure or ground state is in some doubt; see the notes after the results.", "structure": {"cell": {"a": 7.672, "b": 6.646, "c": 6.309}, "sites": [["Cu", "4b", 0.249, 0.1895, 0], ["Zn", "2a", 0, 0.3541, 0.485], ["Ge", "2a", 0, 0.6616, 0.9889], ["Se", "4b", 0.2479, 0.8385, 0.1195], ["S", "2a", 0, 0.3431, 0.1126], ["S", "2a", 0, 0.6768, 0.6288]], "relaxed_in": "r²SCAN", "starting_structure": "a calculated one from the Materials Project"}, "values": {"conductivity_W_per_m_K": 5.8, "conductivity_by_axis_W_per_m_K": {"a": 6.3, "b": 4.7, "c": 6.5}, "isotopically_pure_conductivity_W_per_m_K": 5.9, "conductivity_in_100_nm_grains_W_per_m_K": 2.5, "conductivity_by_axis_within_one_100_nm_grain_W_per_m_K": {"a": 2.7, "b": 2.1, "c": 2.7}, "frequency_below_which_heat_is_carried_in_100_nm_grains_cm-1": {"50%": 47, "90%": 94}, "percent_of_heat_by_the_lowest_three_branches_in_100_nm_grains": 74, "lattice_thermal_diffusivity_mm2_per_s": 3.0, "isochoric_heat_capacity_MJ_per_m3_K": 1.91, "heat_carriers": {"median_free_path_nm": 180, "median_speed_km_per_s": 2.3, "median_lifetime_ps": 59, "percent_of_heat_capacity_that_carries_half_the_heat": 0.34}, "frequency_below_which_heat_is_carried_cm-1": {"50%": 33, "90%": 64}, "percent_of_heat_by_frequency_cm-1": {"0 to 20": 16, "20 to 30": 18, "30 to 40": 26, "40 to 50": 18, "50 to 60": 9, "60 to 70": 4, "70 to 80": 2, "80 to 90": 2, "over 90": 5}, "percent_of_heat_by_branch": {"1": 36, "2": 30, "3": 22, "4": 2, "5": 1, "6": 1, "7 to 48": 8}, "modes_that_carry_the_most_heat": [{"branch": 3, "at": "q = (1/7, 0, 0)", "equivalent_wavevectors": 2, "frequency_cm-1": 30, "speed_km_per_s": 4.8, "lifetime_ps": 120, "percent_of_heat": 5.0}, {"branch": 3, "at": "q = (0, 0, 1/9)", "equivalent_wavevectors": 2, "frequency_cm-1": 32, "speed_km_per_s": 5.3, "lifetime_ps": 85, "percent_of_heat": 4.0}, {"branch": 3, "at": "q = (1/7, 0, 1/9)", "equivalent_wavevectors": 4, "frequency_cm-1": 40, "speed_km_per_s": 4.5, "lifetime_ps": 60, "percent_of_heat": 3.9}, {"branch": 1, "at": "q = (0, 0, 1/9)", "equivalent_wavevectors": 2, "frequency_cm-1": 13, "speed_km_per_s": 2.2, "lifetime_ps": 410, "percent_of_heat": 3.3}, {"branch": 2, "at": "q = (1/7, 1/7, 1/9)", "equivalent_wavevectors": 8, "frequency_cm-1": 31, "speed_km_per_s": 2.7, "lifetime_ps": 75, "percent_of_heat": 3.2}, {"branch": 1, "at": "q = (1/7, 0, 0)", "equivalent_wavevectors": 2, "frequency_cm-1": 14, "speed_km_per_s": 2.3, "lifetime_ps": 310, "percent_of_heat": 2.9}, {"branch": 1, "at": "q = (1/7, 0, 1/9)", "equivalent_wavevectors": 4, "frequency_cm-1": 20, "speed_km_per_s": 2.4, "lifetime_ps": 160, "percent_of_heat": 2.9}, {"branch": 1, "at": "q = (1/7, 1/7, 1/9)", "equivalent_wavevectors": 8, "frequency_cm-1": 27, "speed_km_per_s": 2.3, "lifetime_ps": 87, "percent_of_heat": 2.8}], "heat_capacity_weighted_anharmonic_linewidth_percent_of_frequency": 2.2, "cubic_forces_at_classical_thermal_displacements_percent_of_harmonic": 22, "four_phonon_percent_of_heat_carrying_phonons_scattering": 12, "tunnelling_percent_of_conductivity": 2}, "ground_state": {"method": "r²SCAN", "program": "dft", "energy_above_hull_meV_per_atom": 7, "magnetic_order": "none"}, "notes_on_the_results": {"notes": ["The conductivity would be 13% higher without four-phonon scattering, and unchanged in the relaxation-time approximation.", "Our own correction for the longest sound waves, which phono3py's mesh samples poorly, gives 19% of the conductivity.", "The grains' walls are taken to scatter every phonon. The conductivity in grains includes 0.14 W/(m K) of tunnelling, which was calculated again with the walls' scattering added to the modes' widths. The values by axis within one grain include tunnelling.", "By the fitted force constants, the lowest optical mode at Γ is 56 cm⁻¹, moving the atoms mostly along a, with 48% of its kinetic energy on Se, 30% on Zn and 19% on Ge; and the lowest mode of the waves that double the cell, at q = (0, 1/2, 0), is 42 cm⁻¹, moving the atoms mostly along a, with 34% of its kinetic energy on Se, 20% on Zn, 20% on Cu and 17% on Ge. A mode can be low because its atoms are heavy, so these shares needn't show which atom is held most loosely.", "A separate calculation of its harmonic spectrum, by frozen waves, found no imaginary mode at its own wavevectors.", "The remaining notes are on the crystal's structure and ground state.", "Learned potentials relaxed some other structures of this formula and put them higher, and DFT didn't calculate them, so one may still be lower."]}, "run_times": {"this_property": ["Drawing of randomly displaced supercells: 1 s on 4 vCPUs (Intel Xeon).", "r²SCAN single point, 90 runs: from 8 s (64 atoms, 4 k-points) to 56 s (80 atoms, 12 k-points) on 16 vCPUs (AMD EPYC), summing to 37 min.", "r²SCAN DFPT permittivity and Born charges with their ground state (16 atoms, 120 k-points, further k-points of its own for the field's response): 2.3 min on 16 vCPUs (AMD EPYC).", "phono3py and FourPhonon, phonon Boltzmann transport with three-phonon scattering and randomly sampled four-phonon processes, after a fit of force constants to given forces (16 atoms, 441 three-phonon q-points): 2.6 min on 16 vCPUs (Intel Xeon).", "Together these used 11 vCPU-hours."]}}